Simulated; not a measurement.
{"material": "amorphous Al₃₈Zr₃₅Si₂₇ oxide", "nominal_atomic_percent": {"Al": 13.52, "O": 64.41, "Si": 9.61, "Zr": 12.46}, "how_its_cells_were_made": "The learned potential PET-MAD-S 1.6 cooled 6 melts of about 103 atoms (starting temperature 3700 to 4400 K) at 81 to 97 K/ps, with its pressure corrected to DFT's, to 45% of their starting temperature, and then to 300 K in a few ps. VASP, in r²SCAN+rVV10 without spin, then relaxed each glass's atoms and volume at 0 K. Springs kept the hot anions from pairing. So fast a quench leaves more disorder than a real glass has, and the composition may really crystallise or unmix.", "cells": 6, "density": {"method": "The volume that VASP's r²SCAN+rVV10 gave after the learned potential's quench.", "known_error": "It was 4% from the measured density (root mean square) in 45 oxide glasses and dense films.", "g_per_cm3": 3.79}, "thermal_conductivity": {"method": "Calculated by the harmonic theory of Allen and Feldman, in r²SCAN+rVV10 without spin, by our plane-wave PAW DFT code. That relaxed each cell's atoms again at its volume, to 0.003 eV/Å, and found its force constants by perturbation theory, at 500 eV and Γ. They were interpolated to 4×4×4 wavevectors, with the long-ranged forces of the Born charges. A mode's diffusivity sums its couplings to the others by the heat flux, and we gave that sum's delta function a Gaussian's standard deviation of 1.3 to 1.4 meV, which is four spacings of the lower half of the modes. The modes have Bose–Einstein statistics, and the structure is frozen at every temperature. Anharmonicity, the long free paths of sound waves, any electrons' heat and a film's interfaces are left out.", "known_error": "It usually reads low, and it failed its check on films. For about 55 bulk oxide glasses at room temperature, it gave a median 0.8 of the measured value, and 0.65 to 1.1 for eight in ten. About a quarter of those were measured as diffusivities, which we multiplied by our own heat capacities. For 19 oxide and nitride films the median was 0.8 too, but that range was 0.5 to 1.6, and it predicted the changes between one laboratory's films no better than assuming none. In–Zn and In–Ga–Zn oxides read 0.45 to 0.75, and no oxide of Hf or Zr could be checked. Other temperatures are nearly unchecked, and the cold values can be much lower still, as Si₃N₄'s was at 100 K.", "numerical_tests": "In tests on three to fourteen oxide cells each, other k-points, a higher cutoff or HSE06 moved the value at 300 K by under 2%. Twice the atoms moved Al₂O₃'s by 2%, and SiO₂'s by −1 ± 8%. VASP's force constants, with our own sum, agreed within 3% in two cells.", "cautions": ["Some of these results are doubtful; see the notes after them."], "at_300_k_w_per_m_k": 0.945, "its_standard_error_over_the_cells": 0.02, "by_cell_at_300_k_w_per_m_k": {"1": 0.94, "2": 0.897, "3": 0.936, "4": 1.02, "5": 0.976, "6": 0.897}, "thermal_diffusivity_at_300_k_mm2_per_s": 0.418, "by_temperature_w_per_m_k": {"100 K": 0.438, "150 K": 0.63, "200 K": 0.769, "250 K": 0.871, "300 K": 0.945, "400 K": 1.04, "500 K": 1.1, "600 K": 1.14}, "notes_on_the_results": {"cautions": ["In cell 3, some interpolated modes away from Γ are imaginary, and are left out.", "In cell 3, halving or doubling the Gaussian changes the value at 100 K by 14%."]}}, "minimum_thermal_conductivity": {"method": "Cahill and Pohl's formula, for comparison, with the speeds of sound from Voigt's averages of VASP's r²SCAN+rVV10 elastic constants. For those a learned potential proposed how the ions follow a strain.", "known_error": "For about 75 oxides and nitrides, the value at 300 K was a median 1.0 times the measured one, and 0.7 to 1.6 for eight in ten. Such cells' Young's moduli average about a fifth under the measured ones, so the speeds are probably a tenth low.", "longitudinal_and_transverse_speeds_km_per_s": [6.05, 3.31], "at_300_k_w_per_m_k": 1.1, "at_high_temperature_w_per_m_k": 1.3}, "thermodynamics": {"method": "Our harmonic sums over the same r²SCAN+rVV10 modes of our DFT code, at constant volume.", "known_error": "They weren't checked against measurements. They leave out anharmonicity, expansion, the glass transition and the configurational entropy.", "heat_capacity_j_per_g_k": {"100 K": 0.208, "150 K": 0.337, "200 K": 0.443, "250 K": 0.529, "300 K": 0.596, "400 K": 0.689, "500 K": 0.747, "600 K": 0.784}, "vibrational_entropy_at_300_k_j_per_k_and_mole_of_atoms": 15.6, "zero_point_energy_mev_per_atom": 86.4}, "vibrations": {"method": "Our sums over the same harmonic r²SCAN+rVV10 modes and Allen–Feldman diffusivities of our DFT code, with the cells pooled. A participation ratio is 1 where all atoms share a mode's energy equally.", "known_error": "They weren't checked against measurements. In four cells of various glasses, VASP's wavenumbers agreed within about 5 cm⁻¹ (root mean square). So small a cell describes the lowest band poorly, and overstates a localised mode's participation ratio.", "columns": ["per cent of the modes", "their mean diffusivity in mm²/s", "per cent of the conductivity at 300 K", "their mean participation ratio at Γ", "per cent of the infrared intensity at Γ, by the Born charges of every cell"], "by_wavenumber_per_cm": {"0 to 100": [4.9, 0.867, 15.0, 0.28, 0.6], "100 to 200": [13.9, 0.549, 26.1, 0.37, 3.1], "200 to 300": [15.5, 0.435, 21.4, 0.45, 6.5], "300 to 400": [13.9, 0.359, 14.2, 0.44, 11.0], "400 to 500": [12.3, 0.32, 9.7, 0.4, 13.4], "500 to 600": [10.3, 0.291, 6.2, 0.35, 13.5], "600 to 700": [7.8, 0.251, 3.3, 0.27, 11.6], "700 to 800": [6.3, 0.208, 1.8, 0.21, 10.8], "800 to 900": [5.6, 0.194, 1.1, 0.14, 10.1], "900 to 1000": [5.0, 0.176, 0.7, 0.13, 9.9], "1000 to 1100": [3.3, 0.166, 0.3, 0.08, 6.4], "1100 to 1200": [1.1, 0.16, 0.1, 0.05, 2.9], "1200 to 1300": [0.2, 0.068, 0.0, 0.02, 0.5]}}, "dielectric_response": {"method": "Perturbation theory in r²SCAN+rVV10 by our DFT code, on a shifted 2×2×2 mesh, with the ions' part from the harmonic modes at Γ. One soft mode can dominate that part in a cell, so these are medians over every cell.", "known_error": "These weren't themselves checked against measurements. In 356 oxide cells both constants were a median 2% above those of a method in VASP, whose static constant erred by about 25% against measured oxides. That one was 1.6 to 1.8 times too high for five of nine films with much La or Zr, and only 0.4 to 0.6 of the four highest measured constants, those of Nb₂O₅, SrTa₂O₆, LaLuO₃ and a bismuth borate.", "electronic_dielectric_constant": 3.27, "static_dielectric_constant": 11.3, "mean_born_charges_e": {"Al": 2.89, "O": -2.02, "Si": 3.38, "Zr": 4.69}}, "run_times": ["r²SCAN+rVV10 relaxation, perturbation theory with a field and Allen–Feldman sums in our DFT code, 6 runs (101 to 104 atoms): 445 to 569 s each on 16 vCPUs (AMD EPYC)."]}